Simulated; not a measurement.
{"formula": "Ga2S3", "space_group": "P6_1", "property": "piezoelectric response", "method": {"name": "r²SCAN, from the Berry phases and stresses of strained cells, the Born charges and the vibrations at Γ, at 0 K", "program": "dft", "known_error": "In our tests of r²SCAN on three crystals like wurtzite, d₃₃ was 2 to 20% from the measured one, and a soft crystal's coefficients, or those whose electrons' and atoms' parts largely cancel, can be much further off."}, "notes": ["The coefficients are the independent ones of one domain, in Voigt's notation, with x along a and y in the plane of a and b. e is for a held strain, and d for a free crystal.", "The remaining notes are on the crystal's structure and ground state.", "The gap in r²SCAN is typically 20 to 30% too narrow, by our tests."], "caution": "Some of these results are doubtful; see the notes after them.", "structure": {"cell": {"a": 6.476, "c": 18.141}, "sites": [["Ga", "6a", 0.0055, 0.3313, 0], ["Ga", "6a", 0.018, 0.3641, 0.6636], ["S", "6a", 0.0012, 0.3455, 0.8721], ["S", "6a", 0.0149, 0.3341, 0.5363], ["S", "6a", 0.0129, 0.6743, 0.7112]], "relaxed_in": "r²SCAN", "starting_structure": "a calculated one from the Materials Cloud three-dimensional crystals database, as copied in the data set Massive Atomic Diversity"}, "values": {"largest_longitudinal_e_C_per_m2": 0.07, "largest_longitudinal_d_pC_per_N": 1.3, "largest_shear_d_pC_per_N": 3.4, "size_of_hydrostatic_d_pC_per_N": 2.6, "largest_longitudinal_g_mV_m_per_N": 13.5, "largest_thickness_coupling_k2_percent": 0.1, "largest_shear_thickness_coupling_k2_percent": 0.4, "largest_clamped_film_e31f_C_per_m2": 0.15, "largest_harvesting_figure_GPa": 0.2, "e_C_per_m2": {"e14": 0.05, "e15": 0.09, "e31": -0.14, "e33": 0.07}, "d_pC_per_N": {"d14": 1.7, "d15": 3.4, "d31": -2.0, "d33": 1.3}, "elastic_constants_GPa": {"C11": 62.9, "C12": 18.4, "C13": 18.8, "C33": 111, "C44": 26.8}}, "ground_state": {"method": "r²SCAN", "program": "dft", "energy_above_hull_meV_per_atom": 0, "magnetic_order": "none"}, "notes_on_the_results": {"notes": ["The longitudinal e is largest in size along c, at +0.07 C/m². Of that, +0.65 comes from the electrons with the atoms held, and −0.58 from the atoms' shifts, to which the vibration at 301 cm⁻¹ (74% S and 26% Ga, by kinetic energy) gives −0.70.", "A plate's most nearly longitudinal thickness vibration has a coupling k² of up to 0.1%, with the plate's normal along any direction 34° from c. Along it, the static permittivity with the cell held is 10.2, and the stiffness against stretching is 89 GPa. A shear thickness vibration's k² is up to 0.4%, with the normal along any direction normal to c.", "In a film that its substrate holds in the plane, the transverse coefficient e₃₁,f, which is the charge on its faces for a stretch in the plane, is up to 0.15 C/m² in size, with the film's normal along c. The harvesting figure e₃₁,f²/ε is up to 0.2 GPa, with the normal along c, where the film's relative permittivity is 11.0.", "In size, the largest longitudinal d is 1.3 pC/N, along c. The largest voltage coefficient g of a plate with electrodes on its faces, which is d over the free crystal's permittivity, both along its normal, is 13.5 mV m/N, along c. The largest shear coefficient of any cut is 3.4 pC/N in size, with the field along any direction normal to c, and the shear in a plane that contains the field. The hydrostatic coefficient, which is the polarisation that an equal pressure on all sides gives, is 2.6 pC/N in size. For a field along the polar axis, in whichever sense gives the larger result, the least of the three principal strain coefficients is −1.3 pC/N.", "The electrons' and the atoms' parts largely cancel, so e and the figures that follow from it are rough."]}, "run_times": {"this_property": ["r²SCAN DFPT Γ-point phonons, permittivity and Born charges with their ground state (30 atoms, 50 k-points, 400-point k-mesh for the field's response in a reduced basis): 67 min on 16 vCPUs (AMD EPYC).", "r²SCAN single point with Berry-phase polarisation, 3 runs (30 atoms, 32 k-points): 63 to 68 s each on 4 vCPUs (AMD EPYC), summing to 3.2 min.", "r²SCAN single point with Berry-phase polarisation, 2 runs (30 atoms, 32 k-points): 55 s each on 16 vCPUs (AMD EPYC).", "Together these used 19 vCPU-hours."]}}